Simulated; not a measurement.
{"formula": "SiO2", "space_group": "P3_221", "property": "point defect", "of": {"defect": "Al on Si's site"}, "method": {"name": "r²SCAN supercell at one k-point, searched from several starting structures in PBEsol, corrected for its size, and set against HSE06's band edges, with the energies of the states that are stable or nearly so from a larger supercell of 162 atoms", "program": "VASP 6.6.1, with our DFT code for the band edges and the permittivity, and pydefect 0.10.1 for the correction", "known_error": "Twenty-four acceptors' levels were 0.26 eV from measured ones on average, and mostly too deep, and localised holes were up to 0.8 eV too deep; formation energies were 0.5 eV off for Schottky and Frenkel pairs, nearly all in halides, and a like calculation of neutral oxygen vacancies was 0.8 eV off; those tests had no larger supercell, with which 21 acceptors' error fell from 0.22 to 0.16 eV."}, "notes": ["Charges from +3 to −1 were calculated, in a supercell of 72 atoms whose images lie 9.8 Å apart. There, at one mean-value k-point, away from Γ, VASP relaxed 23 defect structures with PBEsol, and then, with r²SCAN, the best at each charge that the defect held. A relaxation stops, often at its first step in the second functional, once it is predicted to gain under 4 meV more in the first or 8 meV in the second, and that gain is counted. One that runs out of steps may have up to 50 meV left. The size correction (after Kumagai and Oba) uses a static permittivity of 4.4 to 4.6 by axis.", "The remaining notes are on the crystal's structure and ground state.", "The gap in r²SCAN is typically 20 to 30% too narrow, by our tests."], "caution": "Some of these results are doubtful; see the notes after them.", "values": {"host_band_gap_eV": 7.78, "stable_charges": [0, -1], "further_charges_may_be_stable": true, "transition_levels": [{"charges": "0/-1", "above_valence_band_eV": 2.55, "below_conduction_band_eV": 5.23, "kind": "hole localised at the defect"}], "formation_energy_with_fermi_level_at_valence_band_top_eV": {"0": 1.72, "-1": 4.27}, "formation_energy_with_fermi_level_in_mid_gap_eV": 0.38, "growth_for_these_energies": {"favours_the_defect": "most", "chemical_potentials_from_elements_at_0_K_eV": {"Al": -6.64, "Si": -6.86}, "in_equilibrium_with": ["O₂ gas at 1000 K and 1 bar", "solid Al₂SiO₅ from the Materials Project"]}, "unpaired_electrons": {"0": 1, "-1": 0}, "capture_of_a_carrier": {"charge_before": 0, "captures": "electron", "zero_phonon_line_eV": 5.23, "relaxation_energy_eV": 1.41, "mean_phonon_energy_meV": 90, "huang_rhys_factor": 15.7, "classical_barrier_to_nonradiative_capture_eV": 2.57, "emission_peak_if_radiative_eV": 3.81, "emission_width_at_300_K_eV": 0.87}}, "structure": {"cell": {"a": 4.923, "c": 5.418}, "sites": [["Si", "3a", 0.4693, 0, "2/3"], ["O", "6c", 0.1448, 0.7315, 0.5483]], "relaxed_in": "r²SCAN", "starting_structure": "a measured one from the Crystallography Open Database"}, "ground_state": {"method": "r²SCAN", "program": "our DFT code", "energy_above_hull_meV_per_atom": 0, "magnetic_order": "none"}, "notes_on_the_results": {"notes": ["Aligned by the mean electrostatic potential, HSE06's valence-band top lies 0.88 eV below r²SCAN's, and its conduction-band bottom 0.30 eV above r²SCAN's, whose gap is 6.60 eV with the supercell's settings. Unless it is said below, a deep level stays put while those edges move, so its depth changes by that edge's shift.", "With r²SCAN, VASP also relaxed the states that are stable or nearly so in a larger supercell, of 162 atoms whose images lie 13.8 Å apart, and corrected them likewise. That changed their energies by −0.03 eV at 0 with the hole trapped and −0.01 eV at −1. The results include those changes, while the structures, the relaxation that follows a capture and any other state's energy are the first cell's. Counting from the valence-band top, the first cell alone gave (0/−1) at 2.53 eV.", "At the level (0/−1) the hole is localised on a single O (one with 1 Al and 1 Si neighbours). Its energy is taken from the orbital that it empties, in the distorted cell with that orbital filled, since r²SCAN would spread it out, and moves with the valence-band top from r²SCAN to HSE06. It isn't known whether the defect can turn positive, since no starting structure put a second hole into the first one's distortion.", "At a charge of −1, it has 4 O at 1.73 Å, where Si had 4 O at 1.61 Å. At a charge of 0 the defect has the localised hole. 83% of its orbital is on one O. The O's bond to Si, of 1.58 Å, lengthens by 0.11 Å, and its bond to Al, of 1.73 Å, lengthens by 0.13 Å.", "At a charge of 0 the defect can capture an electron from the conduction-band bottom, which frees 5.23 eV. The atoms then move, by 1.8 amu^½ Å in mass-weighted distance, and give 1.41 eV to phonons, so the emission peaks at 3.81 eV. Of that relaxation, 0.39 eV is the correction for the cell's size, mostly for the ions' polarisation beyond it. The motion and its forces are only those within the cell. By the forces that set off that motion, the phonons' mean energy is 90 meV, and so the Huang–Rhys factor is 16. That makes the band 0.84 eV wide at half its height in the cold, and 0.87 eV at 300 K. The two states' parabolas cross 2.6 eV up, which is the classical barrier to capture without light. Any error in HSE06's gap passes into these energies. Stiff modes rule the phonons' mean energy, so the Huang–Rhys factor is a lower bound. In our tests in GaN, this method's emission peaks were 0.15 to 0.9 eV too low.", "These further numbers aren't settled. A state at a charge of +1 isn't counted, since this method can't put a further, loosely held hole on the same footing as the trapped first one. If it is counted, then by r²SCAN's own states, at +3, +2, +1, 0 and −1, without the trapped one, (+1/0) lies 0.53 eV above the valence-band top.", "By this method a hole also traps itself in the perfect crystal, by 0.68 eV, so no more than the rest of its depth binds it to the defect.", "O₂ is taken as no richer than at 1000 K and 1 bar, and all else is at 0 K. With the Fermi level less than 3.51 eV below the conduction-band bottom its energy is below zero, so it would form until it had pushed the Fermi level back.", "Only the nearest neighbours are listed, so longer bonds may be left out. HSE06 often makes so wide a gap too narrow, by a few tenths of an eV or, in the widest, by over 2 eV, so levels may lie further from one edge or both than is given, and one just inside the true gap may be missed. The edges' error also passes into the formation energies of charged states, and of those with a shallow or localised carrier."]}, "run_times": {"this_property": ["Our DFT code, r²SCAN single point (9 atoms, 5×5×5 k-mesh): 3 s on 4 vCPUs (AMD EPYC).", "Our DFT code, HSE06 single point with band energies (9 atoms, 4×4×4 k-mesh, bands at 3 k-points): 11 s on 16 vCPUs (AMD EPYC).", "Our DFT code, r²SCAN single point with band energies (9 atoms, 180 k-points, bands at 4 k-points): 4 s on 4 vCPUs (AMD EPYC).", "Our DFT code, r²SCAN DFPT Γ-point phonons, permittivity and Born charges with their ground state (9 atoms, 5×5×5 k-mesh, 5×5×5 k-mesh for the density and further k-points of its own for the field's response): 11 s on 16 vCPUs (AMD EPYC).", "pydefect, finite-size charge corrections, 33 runs: 2 to 3 s each on 4 vCPUs, summing to 78 s.", "Its runs, timed or not, include those on the perfect crystal, and any on an element, but not those behind its hull of competing phases."]}}